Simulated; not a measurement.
{"formula": "La4PtAsTe2", "space_group": "P2/m", "property": "Bader charges", "method": {"name": "r²SCAN+rVV10, with Bader's analysis of the density", "program": "our DFT code", "known_error": "In our tests on over 100 crystals, our DFT code's and VASP's mean charges of an element differed by 0.01 e in the median, and by about 0.3 e at most, in perchlorates, where our DFT code's match a calculation with all the electrons."}, "notes": ["Sites are numbered by element in the order of the structure's list, and are given only where an element's atoms differ by 0.05 e or more.", "A Bader charge is not an oxidation state: in a salt it's usually smaller, and in an alloy it also counts how the atoms share the space.", "Our own script averages the atoms' charges, and gives any maximum of the density on a bond between two like atoms of a non-metal or metalloid to those atoms.", "Electrons between the atoms, as in an electride, count as an atom's unless the density has a maximum there.", "The values leave out spin–orbit coupling."], "values": {"mean_charges_e": {"La": 1.58, "Pt": -1.92, "As": -1.76, "Te": -1.32}, "charges_of_unlike_sites_e": {"La1": 1.62, "La2": 1.55}, "mean_basin_volumes_Å3": {"La": 23.5, "Pt": 36.3, "As": 35.3, "Te": 42.3}}, "structure": {"cell": {"a": 7.757, "b": 4.333, "c": 7.89, "beta": 109.3}, "sites": [["La", "2m", 0.2616, 0, 0.7719], ["La", "2n", 0.2277, 0.5, 0.2134], ["Pt", "1a", 0, 0, 0], ["As", "1e", 0.5, 0.5, 0], ["Te", "1f", 0, 0.5, 0.5], ["Te", "1g", 0.5, 0, 0.5]], "relaxed_in": "r²SCAN+rVV10", "starting_structure": "a calculated one from the Alexandria database"}, "ground_state": {"method": "r²SCAN+rVV10", "program": "our DFT code", "energy_above_hull_meV_per_atom": 54, "magnetic_order": "none"}, "run_times": {"this_property": ["Our DFT code, r²SCAN+rVV10 single point with Bader charges (8 atoms, 384 k-points): 25 s on 16 vCPUs (AMD EPYC)."]}}